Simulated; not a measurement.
{"formula": "Ba2In4GaAl3", "space_group": "P-4m2", "property": "electric field gradients and quadrupole couplings", "method": {"name": "r²SCAN", "program": "our DFT code", "known_error": "In our tests on 74 crystals, 83 quadrupole couplings of various elements lay typically 10% from the measured ones, and within 25% four times in five, though small ones can be far off."}, "notes": ["The gradients are for atoms at rest. Vzz is the tensor's principal value of largest size. A coupling is the size of eQVzz/h, for the isotope's tabulated quadrupole moment Q (Stone, IAEA, INDC(NDS)-0833, 2021). A site's number counts its element's sites in the structure's order.", "Spin–orbit coupling is left out, which can move the gradients at and beside In. In our tests it moved some heavy elements' by next to nothing, and Bi's in Bi₂Se₃ by over half."], "values": {"sites": {"Ba": {"Vzz_1e21_V_per_m2": 3.18, "asymmetry": 0.23, "isotope": "137Ba", "quadrupole_coupling_size_MHz": 18.1, "highest_NQR_line_MHz": 9.15}, "In1": {"Vzz_1e21_V_per_m2": -11.6, "asymmetry": 0.0, "isotope": "115In", "quadrupole_coupling_size_MHz": 216, "highest_NQR_line_MHz": 36.0}, "In2": {"Vzz_1e21_V_per_m2": -11.2, "asymmetry": 0.0, "isotope": "115In", "quadrupole_coupling_size_MHz": 210, "highest_NQR_line_MHz": 34.9}, "In3": {"Vzz_1e21_V_per_m2": 5.5, "asymmetry": 0.32, "isotope": "115In", "quadrupole_coupling_size_MHz": 103, "highest_NQR_line_MHz": 17.0}, "Ga": {"Vzz_1e21_V_per_m2": -6.32, "asymmetry": 0.0, "isotope": "69Ga", "quadrupole_coupling_size_MHz": 26.1, "highest_NQR_line_MHz": 13.1}, "Al1": {"Vzz_1e21_V_per_m2": -1.94, "asymmetry": 0.0, "Vzz_axis": "along c", "isotope": "27Al", "quadrupole_coupling_size_MHz": 6.87, "highest_NQR_line_MHz": 2.06}, "Al2": {"Vzz_1e21_V_per_m2": -0.63, "asymmetry": 0.13, "Vzz_axis": "along c (towards a neighbouring In)", "isotope": "27Al", "quadrupole_coupling_size_MHz": 2.25, "highest_NQR_line_MHz": 0.672}}}, "structure": {"cell": {"a": 4.804, "c": 11.556}, "sites": [["Ba", "2g", 0, 0.5, 0.2541], ["In", "1a", 0, 0, 0], ["In", "1b", 0.5, 0.5, 0], ["In", "2g", 0, 0.5, 0.6293], ["Ga", "1c", 0.5, 0.5, 0.5], ["Al", "1d", 0, 0, 0.5], ["Al", "2g", 0, 0.5, 0.8663]], "relaxed_in": "r²SCAN", "starting_structure": "a calculated one from the Alexandria database"}, "ground_state": {"method": "r²SCAN", "program": "our DFT code", "energy_above_hull_meV_per_atom": 37, "magnetic_order": "none"}, "repeats": [{"of": "a calculation of field gradients", "report": ["Electric field gradients at Al, by VASP in r²SCAN, for the crystal at rest. Vzz is the tensor's principal value of largest size, in 10²¹ V/m², and η its asymmetry. C_Q is the size of eQVzz/h, for ²⁷Al, which has spin 5/2 and Q = +146.6 mb. Every atom is held where it was in our DFT code's calculation of the field gradients.", "Al1: Vzz = −1.92 along c and η = 0, so ²⁷Al has C_Q = 6.81 MHz and its highest NQR line at 2.04 MHz.", "Al2: Vzz = −0.69 along c (towards a neighbouring In) and η = 0.12, so ²⁷Al has C_Q = 2.43 MHz and its highest NQR line at 0.726 MHz.", "Of these sites Al1 counts, since its gradient is the largest.", "Vzz at other sites: Ba +3.01, In1 −10.8, In2 −10.5, In3 +5.26, Ga −5.84.", "Spin–orbit coupling is left out, which can move the gradients at and beside In.", "In our tests in r²SCAN, gradients of over 10²¹ V/m² differed between the two codes by 2.5% in the median, and by 14% or more at one site in ten.", "The number of sites follows from the structure, which the repeat holds, so it isn't checked."]}], "notes_on_the_results": {"notes": ["By Löwdin's projections, Al1's p orbital along the axis of Vzz holds 0.75 electrons, and the two across it 0.60 each on average; Al2's p orbital along the axis of Vzz holds 0.73 electrons, and the two across it 0.72 each on average. These counts move charge from anions to cations, so they compare only between sites with like neighbours, and to about 0.03 electron. In our tests an imbalance of under 0.2 electron followed the gradient poorly.", "At Ba, In1, In2, In3 and Ga, a coarser mesh of k-points may change the gradient by up to a quarter, or by 0.04 × 10²¹ V/m² where it is small."]}, "run_times": {"this_property": ["Our DFT code, r²SCAN single point with electric field gradients, 2 runs (10 atoms): 11 s (726 k-points) and 20 s (1,440 k-points) on 16 vCPUs (AMD EPYC).", "Our DFT code, r²SCAN single point (10 atoms, 384 k-points): 33 s on 4 vCPUs (AMD EPYC).", "Together these used 10 vCPU-minutes."]}}